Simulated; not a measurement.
{"formula": "Ti3NbO8", "space_group": "Cmc2_1", "property": "electric field gradients and quadrupole couplings", "method": {"name": "r²SCAN+U (U = 1.4 eV on Ti)", "program": "dft", "known_error": "In our tests on 74 crystals, none a known magnet or with a U, 83 quadrupole couplings lay typically 10% from the measured ones, but small ones can be far off, and in four salts with nearly degenerate d orbitals Fe's Mössbauer splittings were mostly 1.6 to 3 times too large."}, "notes": ["The gradients are for atoms at rest. Vzz is the tensor's principal value of largest size. A coupling is the size of eQVzz/h, for the isotope's tabulated quadrupole moment Q (Stone, IAEA, INDC(NDS)-0833, 2021). A site's number counts its element's sites in the structure's order.", "The gradients are those of the magnetic state, whose order, uneven filling of the orbitals or slight distortion can give a site a gradient or an asymmetry that the structure's symmetry forbids. Where it makes a site's atoms differ, the largest is given. An NQR line leaves out the hyperfine field of that order, which would split it.", "The remaining notes are on the crystal's structure and ground state.", "r²SCAN+U can choose the wrong magnetic order, or give one to a crystal that really has none."], "caution": "Some of these results are doubtful; see the notes after them.", "structure": {"cell": {"a": 5.932, "b": 10.398, "c": 9.249}, "sites": [["Ti", "4a", 0, 0.1716, 0], ["Ti", "8b", 0.2386, 0.4224, 0.0013], ["Nb", "4a", 0, 0.3232, 0.2812], ["O", "4a", 0, 0.0062, 0.0927], ["O", "4a", 0, 0.1678, 0.388], ["O", "4a", 0, 0.3319, 0.8919], ["O", "4a", 0, 0.4764, 0.131], ["O", "8b", 0.2153, 0.2639, 0.1238], ["O", "8b", 0.2414, 0.4104, 0.3891]], "relaxed_in": "r²SCAN+U (U = 1.4 eV on Ti)", "starting_structure": "a calculated one from the Alexandria database"}, "values": {"sites": {"Ti1": {"Vzz_1e21_V_per_m2": -4.7, "asymmetry": 0.12, "isotope": "49Ti", "quadrupole_coupling_size_MHz": 28.1, "highest_NQR_line_MHz": 6.0}, "Ti2": {"Vzz_1e21_V_per_m2": -3.6, "asymmetry": 0.98, "isotope": "49Ti", "quadrupole_coupling_size_MHz": 21.5, "highest_NQR_line_MHz": 4.13}, "Nb": {"Vzz_1e21_V_per_m2": 2.37, "asymmetry": 0.77, "Vzz_axis": "along a", "isotope": "93Nb", "quadrupole_coupling_size_MHz": 18.3, "highest_NQR_line_MHz": 2.9}, "O1": {"Vzz_1e21_V_per_m2": -0.29, "asymmetry": 0.93, "isotope": "17O", "quadrupole_coupling_size_MHz": 0.179, "highest_NQR_line_MHz": 0.048}, "O2": {"Vzz_1e21_V_per_m2": -1.91, "asymmetry": 0.6, "isotope": "17O", "quadrupole_coupling_size_MHz": 1.18, "highest_NQR_line_MHz": 0.334}, "O3": {"Vzz_1e21_V_per_m2": -1.51, "asymmetry": 0.34, "isotope": "17O", "quadrupole_coupling_size_MHz": 0.932, "highest_NQR_line_MHz": 0.273}, "O4": {"Vzz_1e21_V_per_m2": -1.21, "asymmetry": 0.8, "isotope": "17O", "quadrupole_coupling_size_MHz": 0.752, "highest_NQR_line_MHz": 0.206}, "O5": {"Vzz_1e21_V_per_m2": -1.43, "asymmetry": 0.85, "isotope": "17O", "quadrupole_coupling_size_MHz": 0.883, "highest_NQR_line_MHz": 0.24}, "O6": {"Vzz_1e21_V_per_m2": -2.43, "asymmetry": 0.33, "isotope": "17O", "quadrupole_coupling_size_MHz": 1.5, "highest_NQR_line_MHz": 0.442}}}, "ground_state": {"method": "r²SCAN+U", "program": "dft", "energy_above_hull_meV_per_atom": 103, "magnetic_order": "antiferromagnetic", "kind_of_order_is_decided_in_this_method": false}, "notes_on_the_results": {"notes": ["By Löwdin's projections, Nb's d orbitals hold 2.99 electrons, and dxy + dx²−y² − (dxz + dyz)/2 − dz² is +0.04, with z along the axis of Vzz. These counts move charge from anions to cations, so they compare only between sites with like neighbours, and to about 0.03 electron. A positive imbalance makes Vzz more positive, but uneven p orbitals, which aren't counted, often outweigh it.", "Where the asymmetry is near 1, Vzz's sign and axis say little.", "The remaining notes are on the crystal's structure and ground state.", "The crystal's relaxation began in space group P6_3mc with 24 atoms in the primitive cell, and didn't keep that symmetry.", "Another structure of this formula, one from the Materials Project in space group C2/m, lies 95 meV per atom below the crystal.", "The magnetic order is undecided, since the lowest states are too close to rank with confidence.", "The gap depends on the order: in r²SCAN+U and on the same k-points, another state, with a net moment of 1.0 μB per formula unit, has a gap that is 0.21 eV narrower.", "Where a spin is spread over several atoms, as here, the gap in r²SCAN+U was mostly from a tenth to nearly all of HSE06's in our tests."]}, "run_times": {"this_property": ["r²SCAN+U single point with electric field gradients (24 atoms, 128 k-points, spin-polarised): 36 s on 16 vCPUs (AMD EPYC).", "r²SCAN+U single point (24 atoms, 128 k-points, spin-polarised): 1.9 min on 16 vCPUs (Intel Xeon).", "Together these used 39 vCPU-minutes."]}}